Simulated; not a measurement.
{"material": "amorphous B₇₄Si₂₆ at 2.229 g/cm³", "family": "covalent amorphous films", "design": {"base": "B", "second": "Si", "second_percent": 26, "third": null, "third_percent": 0, "fourth": null, "fourth_percent": 0, "packing": 93}, "nominal_atomic_percent": {"B": 74.0, "Si": 26.0}, "method": "One cell of this glass, which learned potentials quenched from the melt and DFT then relaxed. One cell's values scatter about the glass's. Springs hindered gas molecules from forming while it was hot, and where there is Si they also hinder any O from bonding to C or H. The density is an input. So fast a quench leaves far more dangling bonds than a real film has, and the composition may really crystallise or unmix. VASP then calculated the cells in r²SCAN+rVV10 at one k-point, without spin. A cell counts as relaxed if no force is over 0.15 eV/Å. A learned potential proposes how the ions follow a strain or a field, and directions in which it slides are pinned. That can leave one cell's modulus a fifth too high. The moduli are Voigt's averages, an upper bound. Neighbours are counted within 0.4 Å of the sum of their covalent radii but not across four-membered rings, and their means are over the atoms other than hydrogen. The mean bond length averages each kind of bond's median, and leaves out bonds to hydrogen. The formation energy is from the elements' crystals and molecules, whose runs had their own cutoff and k-meshes, with no correction. The electrons' responses are plain r²SCAN's. The spectrum is of independent electrons on a finer mesh, with the empty bands raised by HSE06's shift. The index is at 633 nm, from ε∞ in a finite field, with that spectrum's dispersion. A defect's absorption can pull a cell's index below √ε∞.", "check_against_measurements": {"summary": "Against measurements on deposited films, at their measured densities, this method's mean error, and its root-mean-square error in a change, were: Young's modulus 15% high and 31% (9 cases, and 4 with no value); index 31% high and 76% (10 cases, and 7 with no value); dielectric constant κ 4% low and 23% (13 cases, and 1 with no value). Over amorphous materials of all sorts, they were 1% high and 2% for 50 bond lengths, and 1% high and 13% for 53 coordination numbers. The index did no better than predicting no change. No formation energy or thermal conductivity was compared.", "properties": {"Young's modulus": {"bar": "missed, with an error in a change of 31%, against a bar of 22% and 143% for predicting no change", "least_change_taken_as_resolved": "37%"}, "dielectric constant κ": {"bar": "missed, with an error in a change of 23%, against a bar of 15% and 40% for predicting no change", "least_change_taken_as_resolved": "27%"}, "mean bond length": {"bar": "missed, with an error in a change of 2.7% among films, against a bar of 2% and 22% for predicting no change", "least_change_taken_as_resolved": "4%"}, "mean coordination number": {"bar": "missed, with an error in a change of 13% (15% among films), against a bar of 10% and 69% for predicting no change", "least_change_taken_as_resolved": "17%"}}, "failed": {"refractive index": "an error in a change of 76%, against a bar of 3.5% and 18% for predicting no change"}}, "atoms_in_the_cell": {"B": 74, "Si": 26}, "density_g_per_cm3": 2.229, "youngs_modulus_gpa": 179.601, "mean_coordination": 5.28, "mean_bond_length_angstrom": 1.921, "formation_energy_ev_per_atom": 0.267, "pressure_gpa": -5.964, "bulk_modulus_gpa": 94.85, "shear_modulus_gpa": 75.819, "failures": [], "structure_from_the_learned_potential": {"cubic_cell_side_angstrom": 10.446, "positions_angstrom": {"B": [[5.153, 6.047, 3.716], [10.219, 2.349, 4.615], [4.458, 2.638, 9.925], [6.207, 2.992, 9.471], [1.233, 0.583, 6.449], [2.778, 3.942, 3.363], [5.043, 4.358, 9.807], [9.426, 3.999, 0.449], [0.987, 9.824, 3.531], [8.873, 1.095, 5.168], [0.873, 9.709, 5.326], [2.607, 9.551, 9.407], [0.29, 8.314, 4.438], [8.52, 10.205, 3.709], [5.299, 3.991, 6.98], [9.693, 2.866, 9.537], [5.07, 9.91, 5.531], [7.487, 5.74, 8.637], [7.767, 6.068, 2.554], [6.06, 5.5, 2.298], [9.777, 8.978, 3.07], [1.197, 4.458, 2.88], [8.891, 8.435, 4.509], [2.336, 5.703, 2.929], [5.576, 8.625, 2.598], [0.15, 3.845, 1.683], [5.336, 1.668, 8.684], [1.205, 5.122, 5.935], [6.585, 5.852, 9.905], [7.403, 4.378, 2.975], [3.55, 6.663, 3.434], [4.336, 3.359, 3.472], [3.597, 2.165, 8.398], [8.476, 9.755, 5.699], [5.504, 5.531, 0.642], [8.494, 5.343, 4.016], [1.409, 9.371, 0.275], [7.371, 4.172, 4.728], [7.904, 7.068, 4.132], [5.73, 4.308, 3.562], [2.262, 6.672, 10.258], [0.793, 1.343, 3.494], [9.344, 1.475, 3.428], [6.382, 2.776, 7.668], [3.832, 0.325, 4.648], [4.805, 2.221, 7.07], [1.268, 7.7, 0.845], [3.956, 8.293, 3.048], [10.097, 0.187, 2.613], [0.983, 5.541, 7.619], [9.972, 8.741, 6.008], [3.656, 3.544, 7.263], [3.23, 7.856, 9.112], [1.335, 1.937, 5.274], [4.321, 8.776, 1.323], [10.007, 0.025, 6.106], [2.091, 0.399, 4.828], [7.621, 5.899, 5.425], [10.289, 1.687, 6.26], [10.194, 4.734, 6.748], [1.513, 8.124, 9.485], [6.27, 6.925, 4.839], [4.715, 1.023, 5.946], [6.216, 4.451, 8.443], [0.47, 1.669, 9.712], [2.605, 6.86, 1.601], [3.433, 3.855, 9.035], [4.465, 4.948, 8.128], [4.77, 9.503, 3.949], [0.589, 3.465, 0.027], [1.94, 6.563, 6.64], [4.285, 9.078, 9.992], [3.185, 10.055, 0.565], [6.415, 7.147, 3.078]], "Si": [[5.287, 8.014, 6.152], [2.464, 3.587, 5.561], [10.233, 0.148, 0.536], [1.735, 4.827, 9.482], [7.714, 0.094, 0.352], [5.719, 5.04, 5.421], [3.651, 1.536, 1.042], [4.28, 7.015, 0.253], [4.834, 1.371, 3.123], [2.006, 0.841, 8.418], [7.72, 2.58, 6.047], [3.774, 6.813, 7.498], [8.727, 6.051, 7.177], [5.939, 10.194, 9.125], [6.729, 10.329, 2.622], [10.225, 4.441, 4.519], [0.44, 7.644, 7.683], [1.555, 6.745, 4.619], [9.786, 7.809, 1.318], [8.557, 2.953, 2.193], [8.502, 5.847, 0.593], [9.627, 3.06, 7.57], [7.888, 2.432, 10.437], [2.271, 9.045, 2.137], [6.702, 9.727, 6.83], [1.718, 2.506, 2.048]]}}, "structure_relaxed_by_dft": {"cubic_cell_side_angstrom": 10.446, "positions_angstrom": {"B": [[5.152, 6.035, 3.683], [10.168, 2.334, 4.661], [4.48, 2.692, 9.888], [6.241, 3.058, 9.49], [1.221, 0.593, 6.493], [2.762, 3.952, 3.422], [5.042, 4.408, 9.787], [9.403, 4.019, 0.427], [0.973, 9.829, 3.574], [8.837, 1.097, 5.179], [0.884, 9.663, 5.381], [2.617, 9.597, 9.447], [0.281, 8.288, 4.461], [8.529, 10.193, 3.697], [5.379, 4.029, 6.982], [9.699, 2.88, 9.568], [5.012, 9.959, 5.507], [7.48, 5.895, 8.659], [7.775, 6.05, 2.557], [6.061, 5.494, 2.256], [9.795, 8.972, 3.077], [1.149, 4.468, 2.932], [8.896, 8.389, 4.524], [2.301, 5.658, 2.946], [5.571, 8.638, 2.651], [0.114, 3.856, 1.69], [5.403, 1.708, 8.672], [1.145, 5.052, 6.014], [6.665, 6.033, 9.98], [7.389, 4.355, 2.918], [3.59, 6.534, 3.323], [4.285, 3.364, 3.289], [3.658, 2.17, 8.35], [8.471, 9.734, 5.672], [5.527, 5.555, 0.605], [8.45, 5.265, 4.02], [1.432, 9.384, 0.332], [7.225, 4.071, 4.617], [7.903, 7.01, 4.136], [5.723, 4.273, 3.501], [2.329, 6.695, 10.317], [0.772, 1.325, 3.541], [9.333, 1.485, 3.435], [6.507, 2.865, 7.715], [3.835, 0.346, 4.548], [4.95, 2.249, 7.021], [1.319, 7.714, 0.914], [3.897, 8.177, 2.91], [10.088, 0.185, 2.641], [0.939, 5.508, 7.68], [9.96, 8.711, 6.019], [3.727, 3.537, 7.208], [3.245, 7.875, 9.148], [1.317, 1.919, 5.315], [4.428, 8.906, 1.326], [9.983, 10.443, 6.122], [2.085, 0.402, 4.877], [7.564, 5.826, 5.405], [10.248, 1.654, 6.299], [10.119, 4.696, 6.803], [1.552, 8.13, 9.553], [6.256, 6.893, 4.817], [5.252, 1.165, 5.677], [6.257, 4.529, 8.461], [0.517, 1.686, 9.745], [2.691, 6.958, 1.748], [3.46, 3.873, 8.978], [4.496, 4.965, 8.109], [4.513, 9.239, 4.066], [0.574, 3.561, 0.033], [1.9, 6.477, 6.661], [4.324, 9.117, 10.006], [3.229, 10.133, 0.605], [6.419, 7.144, 3.077]], "Si": [[5.274, 8.02, 6.107], [2.461, 3.566, 5.554], [10.263, 0.189, 0.572], [1.78, 4.858, 9.502], [7.754, 0.089, 0.308], [5.666, 5.026, 5.372], [3.613, 1.651, 1.005], [4.325, 7.045, 0.264], [4.919, 1.392, 3.202], [2.049, 0.858, 8.42], [7.214, 2.264, 5.699], [3.732, 6.824, 7.492], [8.632, 6.002, 7.146], [5.977, 10.214, 9.108], [6.763, 10.305, 2.555], [10.183, 4.423, 4.571], [0.414, 7.634, 7.714], [1.413, 6.606, 4.558], [9.836, 7.805, 1.309], [8.583, 2.962, 2.181], [8.523, 5.903, 0.625], [9.562, 2.98, 7.625], [7.885, 2.426, 0.027], [2.279, 9.146, 2.201], [6.676, 9.682, 6.83], [1.715, 2.517, 2.13]]}}, "run_times": ["melt and quenches on learned NEPs in LAMMPS, and an anneal on PET-MAD-S 1.6, 6 runs (100 atoms): 4,993 to 5,432 s each on 4 vCPUs (AMD EPYC).", "r²SCAN+rVV10 relaxation in VASP, 6 runs (100 atoms): 321 to 542 s each on 16 vCPUs (AMD EPYC, Intel Xeon).", "r²SCAN response to a field in VASP, 2 runs (100 atoms): 502 to 982 s each on 16 vCPUs (AMD EPYC, Intel Xeon).", "r²SCAN+rVV10 force constants in VASP, 2 runs (100 atoms): 337 to 496 s each on 16 vCPUs (AMD EPYC, Intel Xeon).", "r²SCAN+rVV10 elastic constants in VASP, 6 runs (100 atoms): 443 to 787 s each on 16 vCPUs (AMD EPYC, Intel Xeon).", "HSE06 levels in VASP, 4 runs (100 atoms): 36 to 48 s each on 16 vCPUs (AMD EPYC, Intel Xeon).", "r²SCAN optical spectrum in VASP, 4 runs (100 atoms): 153 to 241 s each on 16 vCPUs (AMD EPYC, Intel Xeon).", "r²SCAN response to a field in VASP, with no result, 2 runs: 20 to 44 s each on 16 vCPUs (AMD EPYC, Intel Xeon)."]}